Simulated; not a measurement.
{"formula": "Sc3RhPd2Sn3", "space_group": "P-62m", "property": "electric field gradients and quadrupole couplings", "method": {"name": "r²SCAN", "program": "our DFT code", "known_error": "In our tests on 74 crystals, 83 quadrupole couplings of various elements lay typically 10% from the measured ones, and within 25% four times in five, though small ones can be far off."}, "notes": ["The gradients are for atoms at rest. Vzz is the tensor's principal value of largest size. A coupling is the size of eQVzz/h, for the isotope's tabulated quadrupole moment Q (Stone, IAEA, INDC(NDS)-0833, 2021).", "Spin–orbit coupling is left out, which can move the gradients at and beside Sn. In our tests it moved some heavy elements' by next to nothing, and Bi's in Bi₂Se₃ by over half.", "The gradient at Pd is what is left of large parts that cancel. In our repeats of gradients over 0.3 × 10²¹ V/m² that passed our other checks, our DFT code's and VASP's sizes differed by over a quarter at 3 of 36 sites of Pd and 12 of 55 of Pt."], "caution": "Some of these results are doubtful; see the notes after them.", "structure": {"cell": {"a": 7.528, "c": 3.504}, "sites": [["Sc", "3f", 0.39, 0, 0], ["Rh", "1a", 0, 0, 0], ["Pd", "2d", "1/3", "2/3", 0.5], ["Sn", "3g", 0.7266, 0, 0.5]], "relaxed_in": "r²SCAN", "starting_structure": "a calculated one from the Open Quantum Materials Database"}, "values": {"sites": {"Sc": {"Vzz_1e21_V_per_m2": 0.51, "asymmetry": 0.84, "Vzz_axis": "along c", "isotope": "45Sc", "quadrupole_coupling_size_MHz": 2.73, "highest_NQR_line_MHz": 0.541}, "Rh": {"Vzz_1e21_V_per_m2": 9.78, "asymmetry": 0.0}, "Pd": {"Vzz_1e21_V_per_m2": 11.4, "asymmetry": 0.0, "isotope": "105Pd", "quadrupole_coupling_size_MHz": 181, "highest_NQR_line_MHz": 54.4}, "Sn": {"Vzz_1e21_V_per_m2": 8.83, "asymmetry": 0.36}}}, "ground_state": {"method": "r²SCAN", "program": "our DFT code", "energy_above_hull_meV_per_atom": 0, "magnetic_order": "none"}, "notes_on_the_results": {"notes": ["At Rh, Pd and Sn, a coarser mesh of k-points may change the gradient by up to a quarter, or by 0.04 × 10²¹ V/m² where it is small.", "Where the asymmetry is near 1, Vzz's sign and axis say little."]}, "run_times": {"this_property": ["Our DFT code, r²SCAN single point with electric field gradients (9 atoms, 2,783 k-points): 19 s on 16 vCPUs (AMD EPYC).", "Our DFT code, r²SCAN single point with electric field gradients (9 atoms, 1,458 k-points): 46 s on 4 vCPUs (AMD EPYC).", "Together these used 8.1 vCPU-minutes."]}}